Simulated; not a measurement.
{"formula": "BaCu2CdF8", "space_group": "I422", "property": "magnetic ordering temperature, exchange couplings and magnons", "method": {"name": "r²SCAN+U (U = 3 eV on Cu) fit to collinear orders' energies, with a classical Monte Carlo", "program": "The DFT code and UppASD 6.0.2", "known_error": "Our tests had too few crystals with such spins to give its error."}, "notes": ["The couplings are from the energies of collinear orders, with the relaxed crystal held. 14 runs were made, in cells of up to 24 atoms. The k-meshes have 30 to 75 points.", "The Curie–Weiss temperature is much rougher than an ordering temperature, and can have the wrong sign where couplings compete.", "With the same couplings, quantum spins S would have mean-field and Curie–Weiss temperatures (S + 1)/S times as large as these classical ones.", "With a U the couplings and magnons may still be too strong. Classical spins order too low, which can hide that in the temperature.", "The remaining notes are on the crystal's structure and ground state.", "In our tests on five chlorides and bromides, the gap in r²SCAN with a U was up to 1.5 eV too narrow. We have tested no fluoride, whose gap may be several eV too narrow.", "r²SCAN+U can choose the wrong magnetic order, or give one to a crystal that really has none."], "structure": {"cell": {"a": 5.693, "c": 10.449}, "sites": [["Ba", "2a", 0, 0, 0], ["Cu", "4d", 0, 0.5, 0.25], ["Cd", "2b", 0, 0, 0.5], ["F", "16k", 0.1479, 0.3096, 0.3749]], "relaxed_in": "r²SCAN+U (U = 3 eV on Cu)", "starting_structure": "a calculated one, made by putting other elements into a structure from the Materials Project or the Crystallography Open Database and relaxing it with the learned potential PET-OMat"}, "values": {"neel_temperature_K": null}, "ground_state": {"method": "r²SCAN+U", "program": "dft", "energy_above_hull_meV_per_atom": 35, "magnetic_order": "antiferromagnetic"}, "notes_on_the_results": {"notes": ["Without a U, this fit gave KCuF₃ five times its measured temperature, so with spins on Cu none of the figures below is given as a value.", "They are fitted to E = −Σ J e·e over pairs of unit vectors, so a positive J favours parallel spins. There are 7 couplings, out to 7.7 Å, which take in those of longer bonds. The fit misses the energies by 0.00 meV per spin, where those energies span 1.1 meV per spin. The spins are Cu 1.0 μB, by the orders' net moments.", "The chief couplings in meV, each with the first atom's number of such neighbours and how their spins lie: Cu–Cu +0.04 (4 at 4.03 Å, parallel), −0.11 (2 at 5.22 Å, opposed), 0.00 (4 at 5.69 Å, parallel), −0.22 (4 at 6.60 Å, opposed), +0.01 (4 at 6.60 Å, opposed), 0.00 (8 at 7.73 Å, opposed).", "All of one atom's couplings add up to: Cu +1.25 meV. In such a sum each counts as positive where it favours this order. In the model, parallel spins lie 1.1 meV per spin above this order, with the structure held.", "In the model this order is stable against every small turn, so no spiral, canting or other order lies lower.", "In a classical Monte Carlo (UppASD) it orders at 3.7 K, against 4.8 K in mean field. The Curie–Weiss temperature is −3.6 K for these classical spins.", "Magnons, by UppASD's linear spin-wave theory without anisotropy: their band is 2.9 meV wide, and long waves travel at 1.7 km/s in the fastest direction and 0.91 in the slowest."]}, "run_times": {"this_property": ["r²SCAN+U single point, 14 runs (spin-polarised): from 19 s (12 atoms, 75 k-points) to 72 s (24 atoms, 30 k-points) on 4 vCPUs (Intel Xeon), summing to 12 min.", "UppASD, classical Heisenberg Monte Carlo temperature scan with the model's ground state and spin waves (4 spins and 52 couplings per cell, supercells of some thousands of spins): 21 s on 16 vCPUs (AMD EPYC).", "Together these used 52 vCPU-minutes."]}}